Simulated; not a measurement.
{"formula": "C4H3Cl4O4Rb", "space_group": "P-1", "property": "electric field gradients and quadrupole couplings", "method": {"name": "r²SCAN+rVV10", "program": "dft", "known_error": "In our tests on 74 crystals, 83 quadrupole couplings of various elements lay typically 10% from the measured ones, and within 25% four times in five, though small ones can be far off."}, "notes": ["The gradients are for atoms at rest. Vzz is the tensor's principal value of largest size. A coupling is the size of eQVzz/h, for the isotope's tabulated quadrupole moment Q (Stone, IAEA, INDC(NDS)-0833, 2021). A site's number counts its element's sites in the structure's order.", "Our tests had no ²H. Where water or a CH₃, NH₃ or NH₄ group turns, a measured coupling is an average, and can be far smaller.", "The remaining notes are on the crystal's structure and ground state.", "The gap in r²SCAN+rVV10 is typically 20 to 30% too narrow, by our tests."], "caution": "Some of these results are doubtful; see the notes after them.", "values": {"sites": {"Rb": {"Vzz_1e21_V_per_m2": 3.23, "asymmetry": 0.65, "isotope": "87Rb", "quadrupole_coupling_size_MHz": 10.4, "highest_NQR_line_MHz": 5.57}, "H1": {"Vzz_1e21_V_per_m2": 2.64, "asymmetry": 0.02, "isotope": "2H", "quadrupole_coupling_size_MHz": 0.182, "highest_NQR_line_MHz": 0.138}, "H2": {"Vzz_1e21_V_per_m2": 1.04, "asymmetry": 0.14, "isotope": "2H", "quadrupole_coupling_size_MHz": 0.072, "highest_NQR_line_MHz": 0.057}, "H3": {"Vzz_1e21_V_per_m2": 2.68, "asymmetry": 0.03, "isotope": "2H", "quadrupole_coupling_size_MHz": 0.185, "highest_NQR_line_MHz": 0.14}, "C1": {"Vzz_1e21_V_per_m2": 3.73, "asymmetry": 0.51}, "C2": {"Vzz_1e21_V_per_m2": -4.26, "asymmetry": 0.7}, "C3": {"Vzz_1e21_V_per_m2": -4.54, "asymmetry": 0.67}, "C4": {"Vzz_1e21_V_per_m2": 3.59, "asymmetry": 0.22}, "O1": {"Vzz_1e21_V_per_m2": -14.1, "asymmetry": 0.23, "isotope": "17O", "quadrupole_coupling_size_MHz": 8.75, "highest_NQR_line_MHz": 2.6}, "O2": {"Vzz_1e21_V_per_m2": -10.4, "asymmetry": 0.96, "isotope": "17O", "quadrupole_coupling_size_MHz": 6.45, "highest_NQR_line_MHz": 1.72}, "O3": {"Vzz_1e21_V_per_m2": 11.6, "asymmetry": 0.19, "isotope": "17O", "quadrupole_coupling_size_MHz": 7.19, "highest_NQR_line_MHz": 2.14}, "O4": {"Vzz_1e21_V_per_m2": -13.6, "asymmetry": 0.35, "isotope": "17O", "quadrupole_coupling_size_MHz": 8.41, "highest_NQR_line_MHz": 2.47}, "Cl1": {"Vzz_1e21_V_per_m2": 37.9, "asymmetry": 0.06, "Vzz_axis": "towards a neighbouring C", "isotope": "35Cl", "quadrupole_coupling_size_MHz": 74.9, "highest_NQR_line_MHz": 37.5}, "Cl2": {"Vzz_1e21_V_per_m2": 36.1, "asymmetry": 0.02, "Vzz_axis": "towards a neighbouring C", "isotope": "35Cl", "quadrupole_coupling_size_MHz": 71.2, "highest_NQR_line_MHz": 35.6}, "Cl3": {"Vzz_1e21_V_per_m2": 38.2, "asymmetry": 0.08, "Vzz_axis": "towards a neighbouring C", "isotope": "35Cl", "quadrupole_coupling_size_MHz": 75.5, "highest_NQR_line_MHz": 37.8}, "Cl4": {"Vzz_1e21_V_per_m2": 38.8, "asymmetry": 0.05, "Vzz_axis": "towards a neighbouring C", "isotope": "35Cl", "quadrupole_coupling_size_MHz": 76.6, "highest_NQR_line_MHz": 38.3}}}, "structure": {"cell": {"a": 6.25, "b": 7.206, "c": 11.332, "alpha": 85.67, "beta": 74.91, "gamma": 80.8}, "sites": [["Rb", "2i", 0.2196, 0.2351, 0.4581], ["H", "2i", 0.1534, 0.067, 0.831], ["H", "2i", 0.298, 0.6796, 0.5662], ["H", "2i", 0.2875, 0.87, 0.204], ["C", "2i", 0.1897, 0.8629, 0.695], ["C", "2i", 0.1961, 0.9157, 0.8216], ["C", "2i", 0.3342, 0.7299, 0.2404], ["C", "2i", 0.3645, 0.7432, 0.3701], ["O", "2i", 0.0571, 0.9594, 0.6445], ["O", "2i", 0.2708, 0.6329, 0.4537], ["O", "2i", 0.3198, 0.7109, 0.6532], ["O", "2i", 0.4782, 0.8626, 0.3824], ["Cl", "2i", 0.025, 0.1913, 0.0757], ["Cl", "2i", 0.1203, 0.5956, 0.2351], ["Cl", "2i", 0.4532, 0.8434, 0.8602], ["Cl", "2i", 0.4037, 0.3635, 0.8564]], "relaxed_in": "r²SCAN+rVV10", "starting_structure": "a measured one from the Crystallography Open Database"}, "ground_state": {"method": "r²SCAN+rVV10", "program": "dft", "energy_above_hull_meV_per_atom": 183, "magnetic_order": "none"}, "notes_on_the_results": {"notes": ["By Löwdin's projections, Cl1's p orbital along the axis of Vzz holds 1.25 electrons, and the two across it 1.95 each on average; Cl3's p orbital along the axis of Vzz holds 1.24 electrons, and the two across it 1.94 each on average; Cl4's p orbital along the axis of Vzz holds 1.24 electrons, and the two across it 1.95 each on average. These counts move charge from anions to cations, so they compare only between sites with like neighbours, and to about 0.03 electron. In our tests such counts followed large changes of a gradient, but not always those of about 10%.", "Where the asymmetry is near 1, Vzz's sign and axis say little.", "The remaining notes are on the crystal's structure and ground state.", "The crystal's relaxation moved far from the starting structure.", "Its volume ends 8% smaller than in the measured structure from which it began. The calculation leaves out thermal and zero-point expansion."]}, "run_times": {"this_property": ["r²SCAN+rVV10 single point with electric field gradients (32 atoms, 90 k-points): 20 s on 16 vCPUs (AMD EPYC).", "r²SCAN+rVV10 single point (32 atoms, 90 k-points): 31 s on 16 vCPUs (AMD EPYC).", "Together these used 14 vCPU-minutes."]}}